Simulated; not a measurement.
{"formula": "HfZrCuZn", "space_group": "F-43m", "property": "Bader charges", "method": {"name": "r²SCAN, with Bader's analysis of the density", "program": "our DFT code", "known_error": "In our tests on over 100 crystals, our DFT code's and VASP's mean charges of an element differed by 0.01 e in the median, and by about 0.3 e at most, in perchlorates, where our DFT code's match a calculation with all the electrons."}, "notes": ["A Bader charge is not an oxidation state: in a salt it's usually smaller, and in an alloy it also counts how the atoms share the space.", "Our own script averages the atoms' charges, and gives any maximum of the density on a bond between two like atoms of a non-metal or metalloid to those atoms.", "Electrons between the atoms, as in an electride, count as an atom's unless the density has a maximum there.", "The values leave out spin–orbit coupling."], "caution": "The crystal's structure or ground state is in some doubt; see the notes after the results.", "values": {"mean_charges_e": {"Hf": 1.17, "Zr": 1.2, "Cu": -1.22, "Zn": -1.15}, "mean_basin_volumes_Å3": {"Hf": 16.5, "Zr": 16.0, "Cu": 18.7, "Zn": 19.2}}, "structure": {"cell": {"a": 6.555}, "sites": [["Hf", "4a", 0, 0, 0], ["Zr", "4b", 0.5, 0.5, 0.5], ["Cu", "4c", 0.25, 0.25, 0.25], ["Zn", "4d", 0.75, 0.75, 0.75]], "relaxed_in": "r²SCAN", "starting_structure": "a calculated one from the Alexandria database"}, "ground_state": {"method": "r²SCAN", "program": "our DFT code", "energy_above_hull_meV_per_atom": 89, "magnetic_order": "antiferromagnetic", "kind_of_order_is_decided_in_this_method": false}, "notes_on_the_results": {"notes": ["The remaining notes are on the crystal's structure and ground state.", "The magnetic order is undecided, since the lowest states are too close to rank with confidence. DFT often gives a metal weak moments that the real one lacks, so this one's may not be real.", "In its magnetic order, a distortion strains the crystal by up to 0.7%, which is averaged out in the structure that is given."]}, "run_times": {"this_property": ["Our DFT code, r²SCAN single point with Bader charges, 2 runs (8 atoms, 1,372 k-points, spin-polarised): 90 s to 2.8 min each on 16 vCPUs (Intel Xeon)."]}}